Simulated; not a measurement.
{"formula": "Ba12MgIn7", "space_group": "R-3", "property": "Bader charges", "method": {"name": "r²SCAN, with Bader's analysis of the density", "program": "our DFT code", "known_error": "In our tests on over 100 crystals, our DFT code's and VASP's mean charges of an element differed by 0.01 e in the median, and by about 0.3 e at most, in perchlorates, where our DFT code's match a calculation with all the electrons."}, "notes": ["Sites are numbered by element in the order of the structure's list, and are given only where an element's atoms differ by 0.05 e or more.", "A Bader charge is not an oxidation state: in a salt it's usually smaller, and in an alloy it also counts how the atoms share the space.", "Our own script averages the atoms' charges, and gives any maximum of the density on a bond between two like atoms of a non-metal or metalloid to those atoms.", "Electrons between the atoms, as in an electride, count as an atom's unless the density has a maximum there."], "caution": "The crystal's structure or ground state is in some doubt; see the notes after the results.", "values": {"mean_charges_e": {"Ba": 0.86, "Mg": 1.22, "In": -1.66}, "charges_of_unlike_sites_e": {"Ba1": 0.93, "Ba2": 0.8, "In1": -2.14, "In2": -1.57}, "mean_basin_volumes_Å3": {"Ba": 45.6, "Mg": 12.2, "In": 57.5}}, "structure": {"cell": {"a": 17.488, "c": 10.899}, "sites": [["Ba", "18f", 0.0301, 0.4394, 0.3098], ["Ba", "18f", 0.0398, 0.1701, 0.271], ["Mg", "3a", 0, 0, 0], ["In", "3b", 0, 0, 0.5], ["In", "18f", 0.0455, 0.1857, 0.938]], "relaxed_in": "r²SCAN", "starting_structure": "a calculated one from the Alexandria database"}, "ground_state": {"method": "r²SCAN", "program": "our DFT code", "energy_above_hull_meV_per_atom": 86, "magnetic_order": "ferromagnetic"}, "notes_on_the_results": {"notes": ["The remaining notes are on the crystal's structure and ground state.", "DFT often gives a metal weak moments that the real one lacks, so this one's may not be real."]}, "run_times": {"this_property": ["Our DFT code, r²SCAN single point with Bader charges (20 atoms, 128 k-points, spin-polarised): 21 min on 16 vCPUs (Intel Xeon)."]}}